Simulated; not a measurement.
{"formula": "Sc6CrGa2", "space_group": "P-62m", "property": "plasma frequency and Fermi velocity", "method": {"name": "r²SCAN", "program": "The DFT code and BoltzTraP2 26.3.1", "known_error": "In our tests on 28 metals, its plasma frequencies missed the measured ones by 13% in the median and were mostly too high, most of all in the magnets Fe and FeSn, at 1.7 and 2.6 times the measured."}, "notes": ["BoltzTraP2 interpolated the bands from 266 irreducible k-points. The sums over the Fermi surface are at 300 K, without spin–orbit coupling. The plasma frequency is Drude's, unscreened. All electrons are taken to have one mean free path λ, which isn't calculated. Correlations that make electrons heavier are left out.", "These are the figures of the magnetic order that is given, and can change much with that order.", "The remaining notes are on the crystal's structure and ground state.", "r²SCAN puts the magnetic metals Cr, Fe and Co too low in energy beside many of their compounds, so one that has been made can seem unstable, most of all where that element is among its competing phases.", "r²SCAN can give a metal moments that are too large, or that the real one lacks, and can choose the wrong order."], "caution": "Some of these results are doubtful; see the notes after them.", "structure": {"cell": {"a": 7.885, "c": 3.558}, "sites": [["Sc", "3f", 0.3962, 0, 0], ["Sc", "3g", 0.7313, 0, 0.5], ["Cr", "1a", 0, 0, 0], ["Ga", "2d", "1/3", "2/3", 0.5]], "relaxed_in": "r²SCAN", "starting_structure": "a calculated one from the Alexandria database"}, "values": {"plasma_frequency_eV": 2.73, "rms_fermi_velocity_1e5_m_per_s": 3.1, "resistivity_times_mean_free_path_1e-16_ohm_m2": 23.5, "lowest_plasma_frequency_eV": 1.26, "highest_plasma_frequency_eV": 4.38, "resistivity_times_mean_free_path_along_best_axis_1e-16_ohm_m2": 10.3, "resistivity_times_mean_free_path_along_worst_axis_1e-16_ohm_m2": 65.3, "spin_polarisation_of_current_percent": -3}, "ground_state": {"method": "r²SCAN", "program": "dft", "energy_above_hull_meV_per_atom": 53, "magnetic_order": "ferromagnetic"}, "notes_on_the_results": {"notes": ["The plasma frequency is 1.26 eV in the ab plane and 4.38 along c, with a root mean square of 2.73.", "The resistivity times λ is 65.3 × 10⁻¹⁶ Ω m² in the ab plane and 10.3 along c, with a harmonic mean of 23.5.", "The mean plasma frequency is 1.90 eV for the majority spin and 1.96 eV for the minority spin, which add in squares. In these sums the two spins have 0.13 and 0.50 states per eV and atom, with root-mean-square velocities of 4.82 and 2.49 × 10⁵ m/s. With one relaxation time, the current's spin polarisation is 3%, in favour of the minority spin.", "Its free electrons move almost only along one direction. Such a metal often opens a gap by a Peierls distortion, which needs a larger cell or less symmetry than the relaxation allows."]}, "run_times": {"this_property": ["r²SCAN single point with band energies, 5 runs (9 atoms, 686 k-points, spin-polarised): from 19 s (bands at 120 k-points) to 93 s (bands at 320 k-points) on 16 vCPUs, summing to 3.5 min.", "BoltzTraP2, band interpolation and Boltzmann transport, 3 runs (9 atoms, 14 bands): from 4 s (49 irreducible k-points) to 5 s (266 irreducible k-points) on 4 vCPUs (AMD EPYC), summing to 13 s.", "Together these used 57 vCPU-minutes."]}}